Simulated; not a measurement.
{"formula": "MgAuIn", "space_group": "P-62m", "property": "Bader charges", "method": {"name": "r²SCAN, with Bader's analysis of the density", "program": "our DFT code", "known_error": "In our tests on over 100 crystals, our DFT code's and VASP's mean charges of an element differed by 0.01 e in the median, and by about 0.3 e at most, in perchlorates, where our DFT code's match a calculation with all the electrons."}, "notes": ["Sites are numbered by element in the order of the structure's list, and are given only where an element's atoms differ by 0.05 e or more.", "A Bader charge is not an oxidation state: in a salt it's usually smaller, and in an alloy it also counts how the atoms share the space.", "Our own script averages the atoms' charges, and gives any maximum of the density on a bond between two like atoms of a non-metal or metalloid to those atoms.", "Electrons between the atoms, as in an electride, count as an atom's unless the density has a maximum there.", "The values leave out spin–orbit coupling."], "structure": {"cell": {"a": 7.533, "c": 3.739}, "sites": [["Mg", "3f", 0.2698, 0, 0], ["Au", "1b", 0, 0, 0.5], ["Au", "2c", "1/3", "2/3", 0], ["In", "3g", 0.6123, 0, 0.5]], "relaxed_in": "r²SCAN", "starting_structure": "a calculated one from the Alexandria database"}, "values": {"mean_charges_e": {"Mg": 1.58, "Au": -1.77, "In": 0.2}, "charges_of_unlike_sites_e": {"Au1": -2.27, "Au2": -1.52}, "mean_basin_volumes_Å3": {"Mg": 6.5, "Au": 31.4, "In": 23.4}}, "ground_state": {"method": "r²SCAN", "program": "our DFT code", "energy_above_hull_meV_per_atom": 69, "magnetic_order": "none"}, "notes_on_the_results": {"notes": ["The remaining notes are on the crystal's structure and ground state.", "The crystal lies 69 meV per atom above another structure of this formula, one from Alexandria in space group F-43m."]}, "run_times": {"this_property": ["Our DFT code, r²SCAN single point with Bader charges (9 atoms, 637 k-points): 46 s on 4 vCPUs (Intel Xeon)."]}}